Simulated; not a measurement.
{"formula": "Ca(OH)2", "space_group": "P-3m1", "property": "the elastic constants, and the bulk, shear and Young's moduli", "method": {"name": "small strains, starting from the crystal as relaxed in vdW-DF3-opt2", "program": "VASP 6.6.1", "run_in": "vdW-DF3-opt2", "as_run": ["VASP strained the relaxed crystal, in vdW-DF3-opt2."], "by_quantity": ["bulk modulus: vdW-DF3-opt2, Hill's mean"], "in_general": "The cell is strained slightly along each independent direction, its atoms are relaxed, and the elastic constants are read from the stresses, in the ground state's own method and magnetic order. The moduli are Hill's means for a dense polycrystal at 0 K. They say how a perfect crystal gives at first, and nothing of when it yields or breaks. Our DFT code, VASP or ABINIT gives the forces and stresses, and our own scripts fit the constants to them. Outside our DFT code they also relax the atoms, and they correct VASP's stress for its cutoff."}, "notes": ["VASP strained the relaxed crystal, in vdW-DF3-opt2."], "structure": {"cell": {"a": 3.572, "c": 4.795}, "sites": [["Ca", "1a", 0, 0, 0], ["O", "2d", "1/3", "2/3", 0.239], ["H", "2d", "1/3", "2/3", 0.4422]], "relaxed_in": "vdW-DF3-opt2", "starting_structure": "a measured one from the Crystallography Open Database"}, "values": {"bulk_modulus_in_GPa": 40, "shear_modulus_in_GPa": 24, "Young's_modulus_in_GPa": 59}, "notes_on_the_results": {"notes": ["Elastic constants in GPa (atoms relaxed under strains of about 1%, x along a and y in the plane of a and b): C₁₁ = 109, C₁₂ = 34.6, C₁₃ = 13.9, C₃₃ = 50.6, C₄₄ = 13.4, C₁₄ = −1.0.", "A polycrystal, by Hill's mean: bulk modulus 40.0 GPa, shear modulus 23.6 GPa, Young's modulus 59.1 GPa, Poisson's ratio 0.25."]}, "run_times": {"this_calculation": ["The learned potential PET-OMat, finite-difference Hessian to precondition DFT's relaxation, 5 runs (5 atoms): 10 s each on 4 vCPUs (AMD EPYC), summing to 50 s.", "VASP, vdW-DF3-opt2 relaxation in a fixed cell for the elastic constants, 5 runs (5 atoms, 384 k-points): from 22 s (1 step) to 92 s (2 steps) on 16 vCPUs, summing to 5.2 min.", "Together these used 87 vCPU-minutes."]}}